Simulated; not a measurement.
{"material": "Nb(110) on C-ended Ti₃AlC(111) (antiperovskite structure)", "family": "metal films on conducting carbides and nitrides", "design": {"metal": "Nb(110)", "substrate": "Ti3AlC(111):C"}, "interface": "Nb(110) on C-ended Ti₃AlC(111) (antiperovskite structure)", "metal_structure": "bcc", "model": "A clean film on a clean face, at 0 K. It is strained to a common cell with at least six of its atoms to a layer, and never to a smaller one or a multiple of that, even where the two lattices match, so it usually meets the face at many different sites. The work of adhesion is the work to part them, or twice the metal's surface energy if that is less. The contact angle follows from it by the Young–Dupré equation.", "method": "r²SCAN+rVV10 with PAW at 450 eV, in the DFT code. The learned potential PET-MAD searched for the face's reconstruction and the film's placing, and DFT relaxed the lowest that it found, with the ceramic's lower half held and the film's outer layers rigid. There is no dipole correction. Each material's crystal and surface energy, and an insulator's band edges, were calculated once beforehand, and aren't among this design's timed runs.", "check_against_measurements": {"summary": "The work of adhesion was compared with published wetting, mostly read at second hand (Samsonov 1980, Xiao 1996, Nicholas 1998, Frage 2002, and others). Nearly all is of liquid drops, whose works were divided by 0.78, the median ratio of the liquids' measured tensions to the calculated surface energies. Only six pairs on these crystals were scored, too few for a verdict. Changes between Ag, Cu, Co and Ni on TiN were 0.89 J/m² off, against 1.68 for predicting none. The one change of substrate was 2.7 J/m² off, against a single doubtful angle for Co on ZrN, so the least change is supported only for a change of metal. On TiN and TiC, Ag, Cu, Co and Sn came out 0.5 to 1.2 J/m² too high. Pairs that reacted in the laboratory or were disputed were left out, though some are allowed here, such as Co on TiC. The angle was not scored, and the height is unchecked. Those six are all on the rock salt structure. Two that were found later, Cu on Mo₂C and Ag on Ti₂SnC, were missed by 0.1 and 0.2 J/m². The second was calculated to wet fully, so its value is just twice silver's surface energy. The other structures are unchecked, as are films of Sb, Bi and compounds.", "properties": {"work of adhesion": {"bar": "missed, with an error in a change of 1.30 J/m² where at most 0.45 was allowed, on 4 independent changes where 8 were needed", "least_change_taken_as_resolved": "1.5 J/m²"}}}, "warnings": ["This face's ending names its highest atoms, or an ionic crystal's highest cation, which needn't make up its whole outer plane."], "work_of_adhesion_J_per_m2": 4.96, "work_to_part_J_per_m2": 5.01, "work_to_part_before_sides_relax_J_per_m2": 5.73, "work_to_part_by_PET_MAD_J_per_m2": 4.66, "given_back_as_sides_relax_J_per_m2": {"film": 0.28, "ceramic": 0.44}, "contact_angle_degrees": 0, "metal_surface_energy_J_per_m2": 2.48, "ceramic_surface_energy_mean_of_both_faces_J_per_m2": 2.89, "first_layer_above_highest_ceramic_atom_angstrom": 1.24, "first_layer_to_nearest_ceramic_atom": {"Nb–Ti": {"least_angstrom": 2.74, "mean_angstrom": 2.93, "film_atoms": 12, "film_atoms_near_the_least": 12, "near_means_within_angstrom": 0.35}, "Nb–Al": {"least_angstrom": 2.79, "mean_angstrom": 3.25, "film_atoms": 12, "film_atoms_near_the_least": 6, "near_means_within_angstrom": 0.35}, "Nb–C": {"least_angstrom": 2.06, "mean_angstrom": 2.46, "film_atoms": 12, "film_atoms_near_the_least": 9, "near_means_within_angstrom": 0.35}}, "in_the_top_angstrom_of_a_cell_of_the_bare_face": "1 C and 3 Ti", "area_angstrom2": 89.9, "film_principal_strains": [0.0308, -0.0532], "angle_as_laid_between_film_shortest_in_plane_bond_and_face_shortest_repeat_degrees": 0.0, "k_mesh": [5, 2, 1], "crystals": ["Ti₃AlC is indexed in Pm-3m, with a = 4.160 Å, as DFT relaxed it. It started from the Materials Project's entry mp-3271, which PET-MAD relaxed first."], "structure_relaxed_by_PET_MAD": {"cell_angstrom": [[5.884, 0.0, 0.0], [2.942, 15.286, 0.0], [0.0, 0.0, 28.0]], "elements": ["Ti", "Ti", "Ti", "Ti", "Ti", "Ti", "Ti", "Ti", "Ti", "Al", "Al", "Al", "C", "C", "C", "Ti", "Ti", "Ti", "Ti", "Ti", "Ti", "Ti", "Ti", "Ti", "Al", "Al", "Al", "C", "C", "C", "Ti", "Ti", "Ti", "Ti", "Ti", "Ti", "Ti", "Ti", "Ti", "Al", "Al", "Al", "C", "C", "C", "Ti", "Ti", "Ti", "Ti", "Ti", "Ti", "Ti", "Ti", "Ti", "Al", "Al", "Al", "C", "C", "C", "Nb", "Nb", "Nb", "Nb", "Nb", "Nb", "Nb", "Nb", "Nb", "Nb", "Nb", "Nb", "Nb", "Nb", "Nb", "Nb", "Nb", "Nb", "Nb", "Nb", "Nb", "Nb", "Nb", "Nb", "Nb", "Nb", "Nb", "Nb", "Nb", "Nb", "Nb", "Nb", "Nb", "Nb", "Nb", "Nb", "Nb", "Nb", "Nb", "Nb", "Nb", "Nb", "Nb", "Nb", "Nb", "Nb", "Nb", "Nb"], "positions_angstrom": [[1.485, 4.254, 5.651], [4.427, 9.35, 5.651], [7.369, 14.445, 5.651], [5.882, 1.68, 5.652], [2.94, 6.775, 5.652], [5.882, 11.871, 5.652], [4.396, 4.254, 5.651], [7.338, 9.35, 5.651], [4.396, 14.445, 5.651], [2.941, 1.698, 5.5], [5.883, 6.793, 5.5], [2.941, 11.889, 5.5], [5.883, 3.397, 6.771], [2.941, 8.492, 6.771], [5.883, 13.588, 6.771], [4.416, 2.549, 7.993], [1.474, 7.644, 7.993], [4.416, 12.74, 7.993], [5.884, 15.284, 7.992], [5.884, 5.093, 7.992], [2.942, 10.188, 7.992], [1.469, 2.549, 7.992], [4.411, 7.644, 7.992], [7.353, 12.74, 7.992], [2.942, 15.285, 7.977], [2.942, 5.095, 7.977], [5.884, 10.19, 7.977], [2.942, 1.698, 9.193], [5.884, 6.794, 9.193], [2.942, 11.889, 9.193], [1.501, 0.864, 10.432], [4.38, 5.944, 10.385], [7.361, 11.071, 10.385], [2.904, 3.39, 10.392], [5.89, 8.493, 10.399], [2.966, 13.611, 10.322], [4.419, 0.871, 10.395], [1.426, 5.942, 10.412], [4.412, 11.062, 10.436], [5.86, 3.387, 10.406], [2.96, 8.498, 10.377], [5.889, 13.581, 10.359], [5.91, -0.004, 11.578], [2.856, 5.087, 11.598], [5.925, 10.219, 11.596], [1.447, 4.179, 12.919], [4.552, 9.308, 12.84], [7.38, 14.347, 12.628], [5.781, 1.6, 12.919], [2.985, 6.766, 12.82], [6.052, 11.859, 12.919], [4.342, 4.232, 12.699], [7.454, 9.368, 12.72], [4.41, 14.291, 12.728], [2.833, 1.592, 12.913], [5.898, 6.775, 12.864], [3.067, 11.858, 12.801], [5.601, 3.394, 14.003], [2.974, 8.525, 13.942], [6.062, 13.822, 14.098], [6.775, 2.594, 15.512], [9.685, 2.746, 15.224], [8.477, 5.207, 15.389], [7.303, 7.721, 15.244], [11.424, 5.188, 15.264], [10.269, 7.709, 15.338], [9.017, 10.258, 15.268], [7.903, 12.844, 15.203], [11.982, 10.218, 15.409], [10.861, 12.696, 15.485], [10.336, 15.331, 15.28], [13.243, 15.411, 15.28], [5.408, 1.334, 17.77], [8.368, 1.316, 17.745], [7.414, 3.924, 17.813], [6.365, 6.446, 17.764], [10.369, 3.89, 17.77], [9.307, 6.447, 17.749], [8.236, 8.986, 17.756], [7.203, 11.554, 17.742], [11.184, 8.973, 17.781], [10.133, 11.492, 17.839], [9.217, 14.072, 17.75], [12.174, 14.084, 17.779], [6.325, 2.613, 20.17], [9.267, 2.613, 20.17], [8.286, 5.16, 20.17], [7.306, 7.708, 20.17], [11.228, 5.16, 20.17], [10.248, 7.708, 20.17], [9.267, 10.256, 20.17], [8.286, 12.804, 20.17], [12.209, 10.256, 20.17], [11.228, 12.804, 20.17], [10.248, 15.351, 20.17], [13.189, 15.351, 20.17], [5.344, 1.339, 22.5], [8.286, 1.339, 22.5], [7.306, 3.886, 22.5], [6.325, 6.434, 22.5], [10.248, 3.886, 22.5], [9.267, 6.434, 22.5], [8.286, 8.982, 22.5], [7.306, 11.53, 22.5], [11.228, 8.982, 22.5], [10.248, 11.53, 22.5], [9.267, 14.077, 22.5], [12.209, 14.077, 22.5]]}, "structure_relaxed_by_DFT": {"cell_angstrom": [[5.884, 0.0, 0.0], [2.942, 15.286, 0.0], [0.0, 0.0, 28.0]], "elements": ["Ti", "Ti", "Ti", "Ti", "Ti", "Ti", "Ti", "Ti", "Ti", "Al", "Al", "Al", "C", "C", "C", "Ti", "Ti", "Ti", "Ti", "Ti", "Ti", "Ti", "Ti", "Ti", "Al", "Al", "Al", "C", "C", "C", "Ti", "Ti", "Ti", "Ti", "Ti", "Ti", "Ti", "Ti", "Ti", "Al", "Al", "Al", "C", "C", "C", "Ti", "Ti", "Ti", "Ti", "Ti", "Ti", "Ti", "Ti", "Ti", "Al", "Al", "Al", "C", "C", "C", "Nb", "Nb", "Nb", "Nb", "Nb", "Nb", "Nb", "Nb", "Nb", "Nb", "Nb", "Nb", "Nb", "Nb", "Nb", "Nb", "Nb", "Nb", "Nb", "Nb", "Nb", "Nb", "Nb", "Nb", "Nb", "Nb", "Nb", "Nb", "Nb", "Nb", "Nb", "Nb", "Nb", "Nb", "Nb", "Nb", "Nb", "Nb", "Nb", "Nb", "Nb", "Nb", "Nb", "Nb", "Nb", "Nb", "Nb", "Nb"], "positions_angstrom": [[1.485, 4.254, 5.651], [4.427, 9.35, 5.651], [7.369, 14.445, 5.651], [5.882, 1.68, 5.652], [2.94, 6.775, 5.652], [5.882, 11.871, 5.652], [4.396, 4.254, 5.651], [7.338, 9.35, 5.651], [4.396, 14.445, 5.651], [2.941, 1.698, 5.5], [5.883, 6.793, 5.5], [2.941, 11.889, 5.5], [5.883, 3.397, 6.771], [2.941, 8.492, 6.771], [5.883, 13.588, 6.771], [4.416, 2.549, 7.993], [1.474, 7.644, 7.993], [4.416, 12.74, 7.993], [5.884, 15.284, 7.992], [5.884, 5.093, 7.992], [2.942, 10.188, 7.992], [1.469, 2.549, 7.992], [4.411, 7.644, 7.992], [7.353, 12.74, 7.992], [2.942, 15.285, 7.977], [2.942, 5.095, 7.977], [5.884, 10.19, 7.977], [2.942, 1.698, 9.193], [5.884, 6.794, 9.193], [2.942, 11.889, 9.193], [1.48, 0.874, 10.403], [4.371, 5.944, 10.398], [7.366, 11.076, 10.405], [2.911, 3.398, 10.401], [5.887, 8.5, 10.41], [2.965, 13.62, 10.33], [4.41, 0.864, 10.42], [1.424, 5.941, 10.422], [4.423, 11.061, 10.432], [5.858, 3.388, 10.414], [2.952, 8.497, 10.386], [5.903, 13.58, 10.358], [5.94, 0.017, 11.583], [2.837, 5.089, 11.616], [5.921, 10.225, 11.607], [1.424, 4.179, 12.939], [4.53, 9.307, 12.838], [7.447, 14.31, 12.649], [5.769, 1.594, 12.934], [2.973, 6.774, 12.836], [6.042, 11.867, 12.94], [4.335, 4.238, 12.724], [7.448, 9.376, 12.756], [4.472, 14.297, 12.697], [2.83, 1.608, 12.863], [5.892, 6.775, 12.84], [3.071, 11.862, 12.776], [5.571, 3.364, 14.016], [2.963, 8.521, 13.971], [6.072, 13.808, 14.084], [6.725, 2.543, 15.518], [9.633, 2.744, 15.235], [8.48, 5.182, 15.366], [7.302, 7.702, 15.265], [11.429, 5.159, 15.276], [10.281, 7.675, 15.33], [9.056, 10.266, 15.266], [7.952, 12.88, 15.21], [11.997, 10.203, 15.385], [10.909, 12.68, 15.478], [10.118, 15.235, 15.263], [13.058, 15.393, 15.32], [5.374, 1.317, 17.77], [8.338, 1.307, 17.767], [7.398, 3.889, 17.789], [6.351, 6.437, 17.749], [10.338, 3.88, 17.76], [9.294, 6.431, 17.735], [8.246, 8.978, 17.741], [7.219, 11.539, 17.738], [11.188, 8.968, 17.755], [10.151, 11.488, 17.802], [9.2, 14.06, 17.73], [12.16, 14.072, 17.785], [6.321, 2.604, 20.121], [9.263, 2.604, 20.121], [8.282, 5.152, 20.121], [7.302, 7.7, 20.121], [11.224, 5.152, 20.121], [10.243, 7.7, 20.121], [9.263, 10.248, 20.121], [8.282, 12.795, 20.121], [12.205, 10.248, 20.121], [11.224, 12.795, 20.121], [10.243, 15.343, 20.121], [13.185, 15.343, 20.121], [5.34, 1.331, 22.452], [8.282, 1.331, 22.452], [7.302, 3.878, 22.452], [6.321, 6.426, 22.452], [10.243, 3.878, 22.452], [9.263, 6.426, 22.452], [8.282, 8.974, 22.452], [7.302, 11.521, 22.452], [11.224, 8.974, 22.452], [10.243, 11.521, 22.452], [9.263, 14.069, 22.452], [12.205, 14.069, 22.452]]}, "work_of_adhesion_is_capped": "The calculated work to part is larger than the metal's own work of cohesion, so the work of adhesion is the latter. The work to part is the interface's, and a margin of under about 0.1 J/m² doesn't settle which would break first.", "notes_on_the_results": {"warnings": ["The ceramic's top, from which the height is taken, is at its highest C, and 0.27 Å above the bare face's. Of the atoms in its outer 1 Å, 3 of 3 C have risen by 0.16 to 0.27 Å, 2 of 2 Al have risen by 0.12 to 0.14 Å and 4 of 9 Ti have sunk by 0.11 to 0.22 Å. The rest have kept their heights within 0.1 Å."]}, "run_times": ["search of a film's placings with PET-MAD (108 atoms): 65 s on 16 vCPUs (Intel Xeon).", "r²SCAN+rVV10 relaxation of a slab, 5 runs (48 to 108 atoms): 51 to 501 s each on 16 vCPUs (AMD EPYC)."]}